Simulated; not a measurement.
{"formula": "GaSnBr5", "space_group": "Cc", "property": "orbital make-up of the electronic states", "method": {"name": "r²SCAN+rVV10, with Löwdin's projections of the states", "program": "our DFT code", "known_error": "In our tests on 61 crystals, our DFT code and VASP agreed within 0.05 eV on a centre and 1 point on a share nine times in ten, but another choice of orbitals often changes a share by 10 to 60% of itself, and typically moves a centre by 0.1 eV, or by 0.3 for an early metal's d and 0.7 for a metal's p."}, "notes": ["Our DFT code projects the states on free atoms' orbitals, made orthogonal by Löwdin's method, and our own script averages over energy, so counts and shares are approximate.", "A shell's centre is the mean energy of the middle 80% of its filled states, over all its element's atoms, and its marks are the means around their 10% and 90% points. Its count includes its share of the bonds, so a formally empty shell has one too.", "Energies are from the valence-band top, and states are counted down to −17 eV. A shell may have gaps between its marks, so its centre is a mean and needn't be a level. Weight in a distant band can pull a mark far out, and the centre too.", "The shares of the highest filled and the lowest empty state are means over any states that are degenerate with them. Those within 0.3 eV can differ, since a flatter band nearby can outweigh that state.", "The rest of the states lies in shells that aren't named, such as most elements' outer s, or in no orbital, as between the atoms.", "These states are calculated without spin–orbit coupling, which would split Br 4p and Sn 5p.", "The remaining notes are on the crystal's structure and ground state.", "The gap of a halide in r²SCAN+rVV10 is typically 25 to 35% too narrow, by our tests."], "caution": "The crystal's structure or ground state is in some doubt; see the notes after the results.", "values": {"filled_shells": {"Ga 4s": {"electrons_per_atom": 1.0, "centre_eV": -7.68, "lower_mark_eV": -14.9, "upper_mark_eV": -5.2}, "Ga 4p": {"electrons_per_atom": 1.6, "centre_eV": null, "lower_mark_eV": null, "upper_mark_eV": -2.3}, "Sn 5s": {"electrons_per_atom": 1.9, "centre_eV": -4.72, "lower_mark_eV": -7.4, "upper_mark_eV": -0.3}, "Sn 5p": {"electrons_per_atom": 1.5, "centre_eV": null, "lower_mark_eV": null, "upper_mark_eV": -0.6}, "Br 4p": {"electrons_per_atom": 5.3, "centre_eV": -1.87, "lower_mark_eV": -4.2, "upper_mark_eV": -0.6}}, "shares_within_0.3_eV_of_the_valence_band_top_percent": {"Br 4p": 78, "Sn 5s": 15, "Sn 5p": 6, "Ga 4p": 1, "the rest": 1}, "shares_within_0.3_eV_of_the_conduction_band_bottom_percent": {"Sn 5p": 38, "Br 4p": 26, "Ga 4s": 24, "Ga 4p": 2, "the rest": 10}, "shares_of_the_highest_filled_state_percent": {"Br 4p": 64, "Sn 5s": 24, "Sn 5p": 9, "Ga 4p": 1, "the rest": 1}, "shares_of_the_lowest_empty_state_percent": {"Sn 5p": 40, "Br 4p": 25, "Ga 4s": 22, "Ga 4p": 2, "the rest": 10}}, "structure": {"cell": {"a": 11.75, "b": 9.177, "c": 11.553, "beta": 129.21}, "sites": [["Ga", "4a", 0, 0.0711, 0], ["Sn", "4a", 0.0221, 0.5592, 0.2445], ["Br", "4a", 0.1145, 0.4649, 0.499], ["Br", "4a", -0.0872, 0.2487, 0.0675], ["Br", "4a", 0.237, 0.0039, 0.7015], ["Br", "4a", 0.3458, 0.3631, 0.9029], ["Br", "4a", 0.5038, 0.3624, 0.3043]], "relaxed_in": "r²SCAN+rVV10", "starting_structure": "a calculated one from the Alexandria database"}, "ground_state": {"method": "r²SCAN+rVV10", "program": "our DFT code", "energy_above_hull_meV_per_atom": 53, "magnetic_order": "none"}, "notes_on_the_results": {"notes": ["Part of Ga 4p lies far down, among the s bands, which pull its lower mark down to −14.8 eV, and can pull its centre too, which comes out at −6.58 eV, so neither is given as a value.", "Part of Sn 5p lies far down, among the s bands, which pull its lower mark down to −12.9 eV, and can pull its centre too, which comes out at −3.33 eV, so neither is given as a value.", "The remaining notes are on the crystal's structure and ground state.", "The crystal's relaxation moved far from the starting structure."]}, "run_times": {"this_property": ["Our DFT code, r²SCAN+rVV10 single point with density of states (14 atoms, 48 k-points, 448-point k-mesh for the density of states): 1.8 min on 16 vCPUs (Intel Xeon)."]}}